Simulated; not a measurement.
{"material": "amorphous W₅₆N₃₉Mo₅", "nominal_atomic_percent": {"Mo": 5.0, "N": 39.0, "W": 56.0}, "how_its_cells_were_made": "The learned potential PET-MAD-S 1.6 cooled 6 melts of about 100 atoms (starting temperature 3900 to 4400 K) at 87 to 96 K/ps, with its pressure corrected to DFT's, to 45% of their starting temperature, and then to 300 K in a few ps. VASP, in r²SCAN at one k-point, without spin, then relaxed each glass's atoms and volume at 0 K. Springs keep nitrogen atoms from pairing while a cell is hot, so a real melt might lose that nitrogen as gas. So fast a quench leaves more disorder than a real glass has, and the composition may really crystallise or unmix.", "cells": 6, "density": {"method": "The volume that VASP's r²SCAN gave after the learned potential's quench.", "known_error": "Against 31 measured amorphous metals it was 3% high on average, and its root-mean-square error in a change was 9%.", "g_per_cm3": 14.7}, "resistivity": {"method": "Calculated by the Kubo–Greenwood formula, in r²SCAN without spin, by our plane-wave PAW DFT code, at 500 eV on a shifted 3×3×3 mesh. The formula's delta function is broadened to a half-width of 0.1 eV at 1/e of its height. The cells' conductivities are averaged over the axes and then over the cells. The structure is VASP's relaxed one, with no thermal motion, so the temperature enters only by the Fermi function. Spin–orbit coupling, localisation beyond the cell, and a real sample's impurities, voids and surfaces are left out.", "known_error": "It narrowly missed our bar on 93 measured amorphous metals with under 40% of Mn, Fe and Co. It was about 10% low on average, and the root-mean-square error of the logarithm was 26% (32% among films), against 53% for one constant. By a split made afterwards, the 71 that are based on transition metals give 21% against 28%, with 83% of clearly different pairs in the right order, where our bar is 85%. All ten that measure over 300 µΩ cm came out at 0.4 to 0.7 of that. Only one of the 93 held nitrogen, and none was a boride or phosphide of an early transition metal.", "numerical_tests": "In tests on other cells, a 4×4×4 mesh moved seven resistivities by −2 to +7%. In PBEsol, 200 atoms moved three glasses' by about 1%, and raised a better conductor's by 19%. Our own sum on VASP's matrix elements agreed within 3% in three cells, in r²SCAN and PBEsol.", "cautions": ["Some of these results are doubtful; see the notes after them."], "at_300_k_microohm_cm": 238.0, "its_standard_error_over_the_cells": 9.0, "by_cell_microohm_cm": {"1": 232.0, "2": 247.0, "3": 266.0, "4": 224.0, "5": 206.0, "6": 262.0}, "at_other_broadenings_microohm_cm": {"0.05 eV": 251.0, "0.2 eV": 231.0, "0.4 eV": 214.0}, "notes_on_the_results": {"cautions": ["In cells 1, 2, 3 and 6, the program found no broadening at which the conductivity is level at 300 K.", "The ten checked alloys that were calculated at over 200 µΩ cm came out at 0.5 to 1.4 of their measured values, and mostly too low."]}}, "thermal_conductivity": {"method": "The electrons' part is from the same Kubo–Greenwood sums, in r²SCAN without spin, by our plane-wave PAW DFT code. The vibrations' part is by the harmonic theory of Allen and Feldman, in r²SCAN without spin, by our plane-wave PAW DFT code. That relaxed the atoms of cells 1 and 2 again, and found the force constants by perturbation theory, at 500 eV and Γ with the levels smeared by 0.2 eV. They were interpolated to 4×4×4 wavevectors, and the theory's delta function was given a standard deviation of 0.63 to 0.66 meV. The structure is frozen at every temperature. Anharmonicity and the long free paths of sound waves are left out.", "known_error": "It failed our check on 17 totals from laboratories, with a root-mean-square error of the logarithm of 44%, against 42% for a guess from one resistivity for all. Without one paper's three Fe–Sn films, whose values are indirect, those are 27 and 39%. By a split made afterwards, the seven non-magnetic ones, all bulk glasses of Zr or Pd, give 9 and 15%, but are too few to judge by. The electrons' part has the resistivity's error. In five non-magnetic glasses the vibrations' part was 0.4 to 0.8 of what the measured total leaves after the Wiedemann–Franz law. Only room temperature was compared.", "total_at_300_k_w_per_m_k": 3.58, "electrons_part_at_300_k_w_per_m_k": 3.04, "their_lorenz_number_v2_per_k2": 2.41e-08, "vibrations_part_at_300_k_w_per_m_k": 0.54, "total_by_temperature_w_per_m_k": {"100 K": 1.44, "150 K": 2.02, "200 K": 2.55, "250 K": 3.07, "300 K": 3.58, "400 K": 4.59, "500 K": 5.61, "600 K": 6.67}}, "thermopower": {"method": "The same Kubo–Greenwood sums, in r²SCAN without spin, by our plane-wave PAW DFT code.", "known_error": "It isn't converged in the mesh or the broadening, and halving or doubling that flipped its sign in about a third of 270 alloys. In three papers' nine glasses, eight of them based on Ca or Ga, its sign was right, and its root-mean-square error was 4 µV/K, against 6 for guessing zero. It didn't follow their changes with composition.", "at_300_k_microvolt_per_k": -0.2, "its_standard_error_over_the_cells": 0.7, "at_other_broadenings_microvolt_per_k": {"0.05 eV": -2.1, "0.2 eV": -1.6}}, "density_of_states": {"method": "Our sums over the same levels, in r²SCAN without spin, by our plane-wave PAW DFT code, each broadened by exp(−x²/s²) with s = 0.15 eV, and counting both spins.", "known_error": "It wasn't checked against measurements. A measured Sommerfeld coefficient is larger than the bare one, by the electrons' coupling to vibrations and spins.", "at_the_fermi_level_per_ev_and_atom": 0.41, "bare_sommerfeld_coefficient_mj_per_k2_and_mole_of_atoms": 0.97, "by_depth_below_the_fermi_level_per_ev_and_atom": {"0.5 eV": 0.47, "1 eV": 0.53, "1.5 eV": 0.56, "2 eV": 0.6, "2.5 eV": 0.62, "3 eV": 0.64, "3.5 eV": 0.61, "4 eV": 0.54, "4.5 eV": 0.49, "5 eV": 0.5, "5.5 eV": 0.5, "6 eV": 0.56, "6.5 eV": 0.63, "7 eV": 0.64, "7.5 eV": 0.61, "8 eV": 0.51}}, "thermodynamics": {"method": "Our harmonic sums over the modes of cells 1 and 2, in r²SCAN without spin, by our plane-wave PAW DFT code, at constant volume and with no part for electrons or spins.", "known_error": "They weren't checked against measurements. They leave out anharmonicity, expansion, the glass transition and the configurational entropy.", "heat_capacity_j_per_g_k": {"100 K": 0.0988, "150 K": 0.129, "200 K": 0.151, "250 K": 0.167, "300 K": 0.179, "400 K": 0.194, "500 K": 0.202, "600 K": 0.207}, "vibrational_entropy_at_300_k_j_per_k_and_mole_of_atoms": 25.7, "zero_point_energy_mev_per_atom": 55.8}, "run_times": ["r²SCAN ground state and Kubo–Greenwood sums in our DFT code, 6 runs (98 to 102 atoms): 143 to 191 s each on 16 vCPUs (AMD EPYC).", "r²SCAN relaxation, perturbation theory and Allen–Feldman sums in our DFT code, 2 runs (98 to 102 atoms): 456 to 497 s each on 16 vCPUs (AMD EPYC)."]}